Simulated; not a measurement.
{"title": "Selective deposition: binding and first reactions of Mo(CO)₆ [hexacarbonylmolybdenum] on methylated amorphous SiO₂ (a model of SiOCH), with 2.8 Si–CH₃ and 1.4 OH per nm²", "notation": "A star marks what is bound to the surface. CO is carbonyl.", "series": [{"series": "Selective deposition: Mo(CO)₆ [hexacarbonylmolybdenum] on each surface", "what_changes": "the surface"}, {"series": "Selective deposition: each precursor on methylated amorphous SiO₂ (a model of SiOCH), with 2.8 Si–CH₃ and 1.4 OH per nm²", "what_changes": "the precursor"}], "method": {"slab": "The slab was cut from a glass that the learned potential PET-MAD-S 1.6 quenched from the melt, and that r²SCAN+rVV10 relaxed to zero stress. Its lower part is held, and the cut bonds there are capped with H or OH. That potential chose which silanols to condense, and CH₃ then took the place of four of the six OH that were left. One OH lies in the open, and the other is sheltered, on a Si that also bears a CH₃. r²SCAN+rVV10 relaxed that, and found none of a learned potential's annealed forms lower. For this record DFT relaxed all but the 34 held atoms of the slab's 109 (Si₂₉C₄H₂₀O₅₆), in a periodic cell of 12.05 by 12.04 Å at 91° (1.45 nm²) that is 32.5 Å high.", "dft": "Plane-wave PAW DFT, with a cutoff of 540 eV (around which the plane waves fade out), the Γ point alone, Gaussian smearing of 0.01 eV and a dipole correction. Each gas is one molecule in a box, at the same cutoff. Structures were converged on r²SCAN+rVV10's own forces, to 0.03 eV/Å unless a doubt says otherwise, by our optimiser, in which a learned potential only chooses the next point. Each energy is then a single point with a search for lower electronic states, magnetic ones included. The values in HSE06-D3(BJ), optB88-vdW, rev-vdW-DF2 and ωB97M-V are such single points on r²SCAN+rVV10's structures, and not those methods' own minima or saddles.", "search_for_poses": "Poses of the whole molecule were proposed by the learned potential PET-MAD-S 1.6.0 and another learned potential, from 240 starts and by brief heating. DFT relaxed 6 of the lowest. The bound state is the lowest that stayed whole, of those and of the reactions' own starts, and a lower one may exist.", "search_for_reactions": "The sorts of reaction were chosen by rule, from the molecule's groups and the face's sites. Each was searched with the potential PET-MAD (PET-MAD-S 1.6, learned from r²SCAN without spin), with D3(BJ) added, from many docked starts at a few sites of each kind and from the lowest poses, by climbing from half-made bonds and by driving them. A second search with a learned potential proposed further paths. DFT followed the likeliest paths of the likeliest sorts, going by their tops and by how firmly their products are held. A product is its own path's, and a lower one may lie at another site. A saddle has a negative curvature in DFT, and was followed down on both sides. No barrier was searched for between the gas, the bound state and a path's own start. A lower path, or another reaction altogether, may exist.", "warnings": "The optimiser's points go through the program's interface for dynamics, which can warn of a trajectory's energy whenever the search jumps to an unrelated structure. A real change of electronic state at a given structure shows against its single point, and is then listed as a doubt.", "states": "All of these are r²SCAN+rVV10's, unless a key names another method. An atom's number is its place in the cell, and a bonded neighbour is any atom within about 1.3 times the sum of the covalent radii, which at a saddle can be a mere contact. Energies count from the surface before the step, with any arriving gas far away. An imaginary wavenumber is from DFT's curvature along a direction that the optimiser's model gave, so its size is a lower limit. A slab's gap and edges are those of the whole thin slab at its k-points, surface states and underside included, so they aren't the material's own. Where a molecule has no bound empty level, its LUMO is a state of its box. The dipole is the whole cell's, and is positive where its positive end is on top. Lists of vibrations hold the other atoms still, and so can give a smaller imaginary one. Positions are those of the molecule and the atoms that hold it, with the vacuum along +z."}, "known_errors": ["This method's transition states missed our check against measurements: r²SCAN+rVV10 put 18 of 19, mostly of small molecules on silicon and metals, lower against the gas than experiments do, and was off by 0.38 eV on average (76% of their mean size, or 3.7 decades in a rate at 250 °C), and rev-vdW-DF2 by 0.30 eV (59%). A second check judged r²SCAN+rVV10's mean errors by pass marks that we fixed beforehand. Its measurements are mostly of small molecules, and its desorptions mostly of weakly bound ones, near 200 K. The 55 free-energy barriers to desorption from metals were 22% off, mostly too high, which passes, but is no better than guessing one value for all (rev-vdW-DF2 was 30% off, mostly too low, and misses). Without Au and Ag r²SCAN+rVV10's error is 32%, which would miss. The 31 on bare oxides and graphite were 18% off, which passes (rev-vdW-DF2 was 29% off, and misses). The 20 prefactors of desorption were 1.5 decades off, mostly too high, which only just passes, but is no better than guessing one value for all. The 16 free-energy barriers to a first reaction on metals were 26% off, mostly too low, which misses (rev-vdW-DF2 was 26% off, mostly too low, and misses). The 14 free-energy barriers to a layer's decomposition on metals were 51% off, mostly too high, which misses, and is no better than guessing one value for all (rev-vdW-DF2 was 50% off, and misses). The worst was four times too high, in a perfect layer that left its fragments no free site, and 3 more layers gave no value. The 10 chances that a precursor reacts at a collision were 4.2 decades off, too high in 8, which misses, and is no better than guessing one value for all (rev-vdW-DF2 was 4.0 decades off, too high in 8, and misses). About half of those references are our estimates from the dose that saturates a face, whereas the calculation is for its best site. The 12 chances that H₂ or CH₄ reacts at a collision with a metal were 1.6 decades off, too high in 12, which passes (rev-vdW-DF2 was 1.0 decades off, too high in 10, and passes). The 43 full layers' densities were 27% off, which misses. On metals the outcome was right for 42 of 43 molecules that react on heating, and 18 of 27 that leave whole, which misses. Another 5 of its slowest cases hadn't ended. No rate was checked for a precursor of Mo, Ru or Hf, on a native oxide, or for any precursor on a layer.", "In r²SCAN+rVV10, 39 bound states moved by 0.02 eV on average (1% of the binding), and by 0.2 eV at most. The tops of 34 fastest reactions moved by 0.11 eV (11% of the barrier): four were lower by 0.1 to 0.5 eV, and three were higher, the worst by 0.8 and 1.2 eV. Once a slower reaction's top fell by 0.5 eV, which made it the fastest. Both searches share their potentials and their rules for sites, so they can miss the same path.", "Outside the rates, energies are electronic ones, extrapolated to no smearing, with no zero-point, thermal or entropy terms and no spin–orbit coupling. They hold for this slab and coverage, and the slab's size wasn't varied for this case.", "The face is one ideal slab, without steps, defects or impurities other than any that its description names, and it carries one such molecule in each cell.", "These are calculated steps on ideal slabs, and no forecast of whether or where a film grows, even where the methods agree. A rule that we built on such steps called 22 of 50 published cases of selective deposition rightly (44%), where always saying “no selectivity” gets 25.", "The SiOCH slab may not be in its lowest form. "], "doubts": ["This is one patch of 1.5 nm² of one glass, whose sites differ from each other and from other patches'. It has strained small rings, and hollows about 5 Å deep. Its methyls are all on top, where a real low-k film also has them inside, and often pores."], "binding": {"value": {"quantity": "adsorption energy, which is negative where it binds. With its sign turned it's the barrier to desorption, if none lies in the way of adsorption", "eV": {"r²SCAN+rVV10": -0.6, "HSE06-D3(BJ)": -0.71, "optB88-vdW": -0.75, "rev-vdW-DF2": -0.5, "ωB97M-V": -0.63}, "agreement": "The slab's 5 methods with dispersion agree on the sign, and span 0.25 eV, or 42% of r²SCAN+rVV10's value."}, "relaxed_poses_above_the_lowest_in_r²SCAN+rVV10_eV": "0.00, 0.02, 0.02, 0.02, 0.08, 0.08. These are the relaxations' own energies, before any search for a lower magnetic state.", "held_by": "no bond or hydrogen bond, going by distances", "shortest_distances_Å": {"its O to the face's H": 2.3}, "states": {"the surface alone": {"bonded_neighbours_Å": {"H107": "O106 0.96"}, "bader_charges_e": {"H107": 0.61}, "gap_eV": {"r²SCAN+rVV10": 6.29, "HSE06-D3(BJ)": 7.33}, "band_edges_from_the_vacuum_eV": {"r²SCAN+rVV10": {"highest_filled": -7.73, "lowest_empty": -1.43}, "HSE06-D3(BJ)": {"highest_filled": -8.57, "lowest_empty": -1.24}}, "dipole_e_Å": -0.13}, "the free molecule": {"bonded_neighbours_Å": {"Mo110": "C119 2.05, C111 2.05, C117 2.05, C115 2.05, C113 2.05, C121 2.05", "C111": "O112 1.14, Mo110 2.05", "O112": "C111 1.14"}, "bader_charges_e": {"Mo110": 1.45, "C111": 0.93, "O112": -1.18}, "homo_lumo_gap_eV": {"r²SCAN+rVV10": 3.91, "HSE06-D3(BJ)": 4.64}}, "the bound molecule": {"bonded_neighbours_Å": {"H107": "O106 0.96", "Mo110": "C111 2.04, C117 2.05, C119 2.05, C121 2.06, C113 2.06, C115 2.07", "C111": "O112 1.15, Mo110 2.04", "O112": "C111 1.15"}, "bader_charges_e": {"H107": 0.61, "Mo110": 1.46, "C111": 0.91, "O112": -1.2, "sum over the atoms from the gas": -0.01}, "gap_eV": {"r²SCAN+rVV10": 3.78, "HSE06-D3(BJ)": 4.52}, "dipole_e_Å": -0.19}}, "vibrations": {"method": "r²SCAN+rVV10, harmonic, with imaginary wavenumbers written as negative", "moving_atoms": "C6MoO6", "zero_point_energy_less_the_reactants_eV": 0.02, "wavenumbers_per_cm": [2163, 2075, 2062, 2050, 2033, 2005, 623, 620, 614, 533, 531, 525, 485, 483, 482, 426, 413, 406, 389, 388, 382, 344, 342, 341, 103, 97, 94, 91, 84, 80, 76, 67, 62, 46, 40, 35, 27, 23, 15]}, "positions_Å": "O106 11.06 12.84 15.82; H107 10.89 13.57 16.43; Mo110 14.78 13.18 17.98; C111 12.99 14.16 18.10; O112 11.96 14.65 18.16; C113 14.99 13.78 16.02; O114 15.13 14.18 14.96; C115 13.68 11.50 17.49; O116 13.03 10.59 17.30; C117 15.80 14.87 18.53; O118 16.36 15.82 18.83; C119 14.63 12.68 19.96; O120 14.56 12.41 21.07; C121 16.54 12.12 17.87; O122 17.52 11.53 17.86"}, "reactions": [{"sort": "loss of its CO to the gas", "equation": "Mo(CO)₆ → Mo(CO)₅* + CO", "reacting_bonds": {"where_the_path's_search_began": "at an O atom bonded to two Si", "bonds_to_form": ["Mo110–O76"], "bonds_to_break": ["Mo110–C115"]}, "outcome": "One saddle was found on the path.", "values": [{"quantity": "barrier, from the bound molecule to the highest saddle", "eV": {"r²SCAN+rVV10": 1.38, "HSE06-D3(BJ)": 1.35, "optB88-vdW": 1.3, "rev-vdW-DF2": 1.35, "ωB97M-V": 1.26}, "agreement": "The slab's 5 methods with dispersion span 0.12 eV, or 9% of r²SCAN+rVV10's value."}, {"quantity": "energy of the highest saddle, from the reactants apart", "eV": {"r²SCAN+rVV10": 0.78, "HSE06-D3(BJ)": 0.64, "optB88-vdW": 0.55, "rev-vdW-DF2": 0.86, "ωB97M-V": 0.63}, "agreement": "The slab's 5 methods with dispersion agree on the sign, and span 0.31 eV, or 40% of r²SCAN+rVV10's value."}, {"quantity": "reaction energy with all the products on the surface, from the reactants apart", "eV": {"r²SCAN+rVV10": 0.47, "HSE06-D3(BJ)": 0.35, "optB88-vdW": 0.29, "rev-vdW-DF2": 0.61, "ωB97M-V": 0.28}, "agreement": "The slab's 5 methods with dispersion agree on the sign, and span 0.33 eV, or 70% of r²SCAN+rVV10's value."}, {"quantity": "reaction energy with the by-product in the gas, from the reactants apart", "eV": {"r²SCAN+rVV10": 0.64, "HSE06-D3(BJ)": 0.51, "optB88-vdW": 0.5, "rev-vdW-DF2": 0.73, "ωB97M-V": 0.44}, "agreement": "The slab's 5 methods with dispersion agree on the sign, and span 0.29 eV, or 45% of r²SCAN+rVV10's value."}, {"quantity": "desorption energy of the by-product, which includes the surface's relaxation afterwards, with no barrier searched for", "eV": {"r²SCAN+rVV10": 0.16, "HSE06-D3(BJ)": 0.16, "optB88-vdW": 0.22, "rev-vdW-DF2": 0.12, "ωB97M-V": 0.17}, "agreement": "The slab's 5 methods with dispersion agree on the sign, and span 0.10 eV, or 62% of r²SCAN+rVV10's value."}], "states": [{"state": "the path's start", "is": "a minimum", "energy_eV": -0.46, "lengths_Å": {"Mo110–O76": 4.03, "Mo110–C115": 2.07}, "bonded_neighbours_Å": {"O76": "Si67 1.60, Si69 1.63", "Mo110": "C113 2.04, C117 2.05, C121 2.05, C119 2.05, C111 2.06, C115 2.07", "C115": "O116 1.14, Mo110 2.07"}, "bader_charges_e": {"O76": -1.68, "Mo110": 1.45, "C115": 0.96, "sum over the atoms from the gas": 0.0}, "gap_eV": {"r²SCAN+rVV10": 3.73, "HSE06-D3(BJ)": 4.46}, "dipole_e_Å": -0.15}, {"state": "the saddle", "is": "a saddle", "energy_eV": 0.78, "lengths_Å": {"Mo110–O76": 2.89, "Mo110–C115": 3.1}, "angles_deg": {"C115–Mo110–O76": 61}, "imaginary_wavenumber_per_cm": 87, "bonded_neighbours_Å": {"O76": "Si67 1.61, Si69 1.64", "Mo110": "C117 1.93, C113 2.04, C121 2.04, C119 2.04, C111 2.06", "C115": "O116 1.13"}, "bader_charges_e": {"O76": -1.68, "Mo110": 1.43, "C115": 1.18}, "gap_eV": {"r²SCAN+rVV10": 2.59, "HSE06-D3(BJ)": 3.32}, "dipole_e_Å": -0.68}, {"state": "the path's end", "is": "a minimum", "energy_eV": 0.47, "lengths_Å": {"Mo110–O76": 2.45, "Mo110–C115": 4.28}, "bonded_neighbours_Å": {"O76": "Si67 1.63, Si69 1.66, Mo110 2.45", "Mo110": "C117 1.95, C113 2.03, C121 2.04, C119 2.05, C111 2.06, O76 2.45", "C115": "O116 1.13"}, "bader_charges_e": {"O76": -1.67, "Mo110": 1.44, "C115": 1.2}, "gap_eV": {"r²SCAN+rVV10": 2.87, "HSE06-D3(BJ)": 3.61}, "dipole_e_Å": -0.77}, {"state": "the surface after the step", "is": "a minimum", "lengths_Å": {"Mo110–O76": 2.44}, "bonded_neighbours_Å": {"O76": "Si67 1.63, Si69 1.66, Mo110 2.44", "Mo110": "C117 1.95, C113 2.02, C121 2.05, C119 2.05, C111 2.05, O76 2.44"}, "bader_charges_e": {"O76": -1.67, "Mo110": 1.44}, "gap_eV": {"r²SCAN+rVV10": 2.9, "HSE06-D3(BJ)": 3.64}, "band_edges_from_the_vacuum_eV": {"r²SCAN+rVV10": {"highest_filled": -6.16, "lowest_empty": -3.26}, "HSE06-D3(BJ)": {"highest_filled": -6.53, "lowest_empty": -2.9}}, "dipole_e_Å": -0.75}, {"state": "the leaving gas", "is": "a molecule of CO", "bonded_neighbours_Å": {"C115": "O116 1.13"}, "bader_charges_e": {"C115": 1.21}, "homo_lumo_gap_eV": {"r²SCAN+rVV10": 7.82, "HSE06-D3(BJ)": 9.19}}], "vibrations_at_its_top": {"method": "r²SCAN+rVV10, harmonic, with imaginary wavenumbers written as negative", "moving_atoms": "C6HMoO6", "zero_point_energy_less_the_reactants_eV": -0.03, "wavenumbers_per_cm": [3711, 2162, 2122, 2037, 2009, 1996, 1978, 805, 644, 612, 610, 566, 554, 546, 501, 486, 423, 411, 396, 392, 376, 373, 344, 333, 250, 129, 106, 94, 90, 85, 80, 76, 69, 62, 57, 53, 50, 38, 34, 25, 18, -86]}, "positions_Å": {"the saddle": "Si67 3.35 10.29 13.95; Si69 5.98 11.25 14.41; O76 4.51 10.77 14.96; Mo110 3.83 11.31 17.72; C111 4.06 9.29 17.38; O112 4.20 8.16 17.29; C113 1.81 11.15 17.48; O114 0.67 11.05 17.39; C115 3.15 13.42 15.54; O116 3.18 14.53 15.33; C117 3.62 10.88 19.59; O118 3.50 10.63 20.71; C119 5.84 11.47 18.04; O120 6.95 11.57 18.30; C121 3.66 13.26 18.31; O122 3.58 14.31 18.77", "the surface after the step": "Si67 3.35 10.29 13.94; Si69 5.97 11.28 14.41; O76 4.50 10.79 14.98; Mo110 3.92 11.32 17.29; C111 3.99 9.31 17.65; O112 4.00 8.18 17.86; C113 1.92 11.18 17.06; O114 0.76 11.11 17.06; C117 3.49 11.70 19.15; O118 3.24 11.92 20.26; C119 5.87 11.53 17.88; O120 6.91 11.67 18.34; C121 3.78 13.32 16.84; O122 3.66 14.43 16.61"}}], "rates": {"about": "Rates are by transition-state theory, from each named method's energies on r²SCAN+rVV10's structures, with a value for each temperature. The spread is the range of the methods' logarithms. rev-vdW-DF2 and optB88-vdW are close kin, so their agreement shows little. Gases are ideal, with their translation, rigid rotation, symmetry number and spin. Calculated vibrations are r²SCAN+rVV10's harmonic ones, of the whole molecule and of the surface's light atoms that it engages. A small imaginary one counts as real, and any under 50 cm⁻¹ is raised to that. Every site is taken to cover 0.2 nm², to match the calculated one, to ignore its neighbours and to trap each molecule that strikes it while it's empty. Desorption follows from that by detailed balance. “At once” marks a constant over kT/h, about 10¹³ s⁻¹, where this theory fails and no spread is given. A reaction's rate is how fast an unreacted site is converted for good, if that were its only reaction. A product can fall back until its by-product leaves, or until a further step uses it up, which is assumed to take a second. Only the time that a site spends unreacted is counted, so a rate can exceed that step's. The rate includes the wait for a molecule, so it can't exceed the collisions, and methods that all reach that limit may still differ on the barrier. Tunnelling, other conformers and a weakly bound molecule's free gliding are left out, so the spread isn't the whole error. These are single steps on an ideal face, and not rates of growth.", "celsius": [150, 250, 350, 450], "gas_pressure_Pa": 10, "log10_collisions_with_a_site_per_second": [4.2, 4.2, 4.1, 4.1], "the_whole_molecule": {"vibrations": "calculated", "entropy_of_adsorption_J_per_mol_K_at_250_C_and_1_bar": -171, "desorption": {"log10_prefactor_per_second_at_250_C": 16.9, "arrhenius_activation_energy_eV_at_250_C": {"r²SCAN+rVV10": 0.49, "optB88-vdW": 0.64, "HSE06-D3(BJ)": 0.6, "ωB97M-V": 0.52}, "log10_rate_constant_per_second": {"r²SCAN+rVV10": [11.0, 12.1, 12.9, "at once"], "rev-vdW-DF2": [12.3, "at once", "at once", "at once"], "optB88-vdW": [9.2, 10.7, 11.7, 12.4], "HSE06-D3(BJ)": [9.7, 11.1, 12.0, 12.7], "ωB97M-V": [10.6, 11.9, 12.7, "at once"], "spread": [3.1, null, null, null]}}, "log10_share_of_sites_taken_if_it_did_not_react": {"r²SCAN+rVV10": [-6.8, -8.0, -8.8, -9.3], "rev-vdW-DF2": [-8.1, -9.0, -9.6, -10.1], "optB88-vdW": [-5.0, -6.6, -7.6, -8.3], "HSE06-D3(BJ)": [-5.6, -7.0, -7.9, -8.6], "ωB97M-V": [-6.5, -7.7, -8.5, -9.1], "spread": [3.1, 2.4, 2.0, 1.8]}}, "reactions": [{"equation": "Mo(CO)₆ → Mo(CO)₅* + CO", "vibrations": "calculated", "over_its_transition_state_from_the_bound_molecule": {"log10_prefactor_per_second_at_250_C": 13.6, "arrhenius_activation_energy_eV_at_250_C": {"r²SCAN+rVV10": 1.37, "rev-vdW-DF2": 1.34, "optB88-vdW": 1.29, "HSE06-D3(BJ)": 1.33, "ωB97M-V": 1.24}, "log10_rate_constant_per_second": {"r²SCAN+rVV10": [-2.7, 0.4, 2.5, 4.1], "rev-vdW-DF2": [-2.4, 0.7, 2.8, 4.3], "optB88-vdW": [-1.8, 1.2, 3.1, 4.6], "HSE06-D3(BJ)": [-2.3, 0.8, 2.8, 4.3], "ωB97M-V": [-1.2, 1.6, 3.5, 4.9], "spread": [1.5, 1.2, 1.0, 0.8]}}, "log10_reverse_rate_constant_per_second": {"r²SCAN+rVV10": [9.2, 9.9, 10.4, 10.7], "rev-vdW-DF2": [9.9, 10.4, 10.8, 11.1], "optB88-vdW": [9.6, 10.2, 10.7, 11.0], "HSE06-D3(BJ)": [9.4, 10.1, 10.5, 10.8], "ωB97M-V": [8.7, 9.5, 10.0, 10.4], "spread": [1.2, 0.9, 0.8, 0.7]}, "desorption_of_its_by_product": "at once", "log10_chance_that_a_colliding_molecule_reacts_before_it_leaves": {"r²SCAN+rVV10": [-13.7, -11.7, -10.3, -9.3], "rev-vdW-DF2": [-14.6, -12.5, -11.0, -9.9], "optB88-vdW": [-11.0, -9.6, -8.6, -7.8], "HSE06-D3(BJ)": [-12.0, -10.4, -9.2, -8.4], "ωB97M-V": [-11.9, -10.3, -9.1, -8.3], "spread": [3.6, 2.9, 2.4, 2.1]}, "log10_rate_per_site_per_second": {"r²SCAN+rVV10": [-9.5, -7.6, -6.2, -5.2], "rev-vdW-DF2": [-10.4, -8.3, -6.9, -5.8], "optB88-vdW": [-6.8, -5.4, -4.4, -3.7], "HSE06-D3(BJ)": [-7.8, -6.2, -5.1, -4.3], "ωB97M-V": [-7.7, -6.1, -5.0, -4.2], "spread": [3.6, 2.9, 2.5, 2.1]}}]}, "run_times": ["placing of the adsorbate's starts, by geometry alone: 3 s on 4 vCPUs (AMD EPYC).", "relaxations with a learned potential, and not DFT, 2 runs (122 atoms): 2 to 71 s each on one shared H100.", "anneals by molecular dynamics, and relaxations with a learned potential, and not DFT, 2 runs (120 to 122 atoms): 37 to 59 s each on one shared H100.", "search for poses with the learned potential PET-MAD-S 1.6.0 and D3 (122 atoms): 1,324 s on 16 vCPUs (Intel Xeon).", "r²SCAN+rVV10 relaxation, with the learned potential PET-MAD choosing the steps, 10 runs (109 to 122 atoms): 42 to 112 s each on 16 vCPUs (AMD EPYC).", "r²SCAN+rVV10 single point, with a search for lower electronic states, 8 runs (109 to 122 atoms): 48 to 158 s each on 16 vCPUs (AMD EPYC, Intel Xeon).", "r²SCAN+rVV10 relaxation of a molecule in the DFT code, with the learned potential PET-MAD choosing the steps, 2 runs (2 to 13 atoms): 18 to 85 s each on 8 vCPUs (AMD EPYC).", "r²SCAN+rVV10 single point of a molecule in the DFT code, with a search for lower electronic states, 2 runs (2 to 13 atoms): 15 to 46 s each on 8 vCPUs (AMD EPYC).", "search for the step's paths with the learned potential PET-MAD and D3(BJ) (122 atoms): 2,794 s on 16 vCPUs (Intel Xeon).", "first guesses at the step's saddles with the learned potential PET-MAD and D3(BJ) (122 atoms): 385 s on 16 vCPUs (AMD EPYC).", "searches for saddles and their ends with a learned potential, and not DFT, 3 runs (122 atoms): 48 to 184 s each on one shared H100.", "turning groups about their bonds, with no energies: 3 s on 4 vCPUs (AMD EPYC).", "checks of the proposed structures with the learned potential PET-MAD and D3(BJ) (122 atoms): 125 s on 8 vCPUs (AMD EPYC).", "r²SCAN+rVV10 search for saddles and their ends in the DFT code, with the learned potential PET-MAD choosing the steps (122 atoms): 1,899 s on 16 vCPUs (AMD EPYC).", "rev-vdW-DF2 single point of a molecule in the DFT code, with a search for lower electronic states, 2 runs (2 to 13 atoms): 11 to 25 s each on 8 vCPUs (AMD EPYC).", "optB88-vdW single point of a molecule in the DFT code, with a search for lower electronic states, 2 runs (2 to 13 atoms): 11 to 25 s each on 8 vCPUs (AMD EPYC).", "HSE06-D3(BJ) single point of a molecule in the DFT code, with a search for lower electronic states (13 atoms): 9 s on one H200.", "ωB97M-V single point of a molecule in the DFT code, with a search for lower electronic states (13 atoms): 17 s on one H200.", "HSE06-D3(BJ) single point of a molecule in the DFT code, with a search for lower electronic states (2 atoms): 10 s on 8 vCPUs (AMD EPYC).", "ωB97M-V single point of a molecule in the DFT code, with a search for lower electronic states (2 atoms): 24 s on 8 vCPUs (AMD EPYC).", "rev-vdW-DF2 single point, with a search for lower electronic states, 2 runs (109 to 122 atoms): 34 to 39 s each on 16 vCPUs (AMD EPYC).", "optB88-vdW single point, with a search for lower electronic states, 2 runs (109 to 122 atoms): 43 to 57 s each on 16 vCPUs (AMD EPYC).", "HSE06-D3(BJ) single point, with a search for lower electronic states, 2 runs (109 to 122 atoms): 16 to 17 s each on one H200.", "ωB97M-V single point, with a search for lower electronic states, 2 runs (109 to 122 atoms): 32 to 50 s each on one H200.", "rev-vdW-DF2 single points on 4 structures in the DFT code, with a search for lower electronic states (122 atoms): 215 s on 16 vCPUs (AMD EPYC).", "optB88-vdW single points on 4 structures in the DFT code, with a search for lower electronic states (122 atoms): 185 s on 16 vCPUs (AMD EPYC).", "HSE06-D3(BJ) single points on 4 structures in the DFT code, with a search for lower electronic states (122 atoms): 48 s on one H200.", "ωB97M-V single points on 4 structures in the DFT code, with a search for lower electronic states (122 atoms): 143 s on one H200.", "r²SCAN+rVV10 force constants by finite differences in the DFT code, 7 runs (109 to 122 atoms): 55 to 761 s each on 16 vCPUs (AMD EPYC, Intel Xeon).", "r²SCAN+rVV10 force constants by finite differences in the DFT code, 2 runs (2 to 13 atoms): 30 to 432 s each on 8 vCPUs (AMD EPYC)."]}